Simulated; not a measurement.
{"formula": "MoSe2", "space_group": "P6_3/mmc", "property": "phonon spectrum", "method": {"name": "harmonic phonons by finite displacements in r²SCAN+rVV10", "program": "The DFT code for the forces and phonopy 4.13 for the interpolation, with our own scripts for the force constants and sums", "known_error": "In our tests of r²SCAN on insulators without moments, the highest optical frequency at Γ, without any longitudinal shift, was typically 1.3% from the measured one (91 crystals) and the entropy at 298 K 1.2% (62), with nine in ten within about 6 and 4%, but one soft polar mode was 30% too low."}, "notes": ["The force constants are from frozen waves at 4 distinct wavevectors, on a superlattice that is at least 6 Å across.", "The LO–TO splitting is from Born charges and ε∞ found by perturbation theory with r²SCAN.", "The sums over the modes are given whether or not the crystal survives to each temperature, and leave out anharmonicity and thermal expansion.", "An instability between the calculated wavevectors could be missed, as could a weak one to a uniform strain.", "The Debye temperature is that of a Debye spectrum with the same mean frequency, and can lie far from the usual one, which rests on the sound waves.", "The dispersion's lines are in the reciprocal axes of the conventional cell, and run from Γ up to the wave that doubles the primitive cell. A point with * is interpolated, which is least sure for the lowest branches, and can make a real mode imaginary. At ζ = 0 the longitudinal modes have their shift for that direction. On a superlattice under 10 Å across, a low mode with * can be off by half or more, as one was in our test of HfVGe."], "caution": "Some of these results are doubtful; see the notes after them.", "structure": {"cell": {"a": 3.305, "c": 13.092}, "sites": [["Mo", "2c", "1/3", "2/3", 0.25], ["Se", "4f", "1/3", "2/3", 0.6234]], "relaxed_in": "r²SCAN+rVV10", "starting_structure": "a calculated one from the Materials Project"}, "values": {"has_imaginary_modes": false, "highest_frequency_cm-1": 355, "optical_frequencies_at_gamma_cm-1": [25, 25, 44, 168, 168, 170, 170, 243, 248, 287, 287, 287, 287, 352, 355], "frequencies_at_zone_boundary_cm-1": {"A": [18, 18, 18, 18, 31, 31, 169, 169, 169, 169, 246, 246, 287, 287, 287, 287, 355, 355], "M": [108, 112, 133, 141, 161, 164, 183, 186, 202, 209, 222, 223, 281, 282, 294, 295, 297, 297], "L": [110, 110, 137, 137, 162, 162, 185, 185, 206, 206, 223, 223, 282, 282, 295, 295, 297, 297]}, "dispersion_cm-1": {"(ζ, 0, 0)": {"ζ = 0": [0, 0, 0, 25, 25, 44, 168, 168, 170, 170, 243, 248, 287, 287, 287, 291, 352, 355], "ζ = 1/8*": [40, 42, 47, 55, 65, 69, 170, 172, 178, 178, 237, 240, 286, 286, 292, 294, 345, 347], "ζ = 1/4*": [75, 80, 83, 86, 120, 122, 176, 178, 193, 197, 225, 226, 284, 285, 297, 299, 326, 327], "ζ = 3/8*": [100, 103, 116, 123, 152, 156, 181, 183, 202, 208, 218, 221, 282, 283, 296, 298, 305, 306], "ζ = 1/2": [108, 112, 133, 141, 161, 164, 183, 186, 202, 209, 222, 223, 281, 282, 294, 295, 297, 297]}, "(ζ, ζ, 0)": {"ζ = 0": [0, 0, 0, 25, 25, 44, 168, 168, 170, 170, 243, 248, 287, 287, 287, 291, 352, 355], "ζ = 1/6*": [93, 94, 97, 97, 128, 130, 181, 183, 196, 200, 221, 222, 284, 284, 297, 299, 319, 320], "ζ = 1/4*": [126, 133, 137, 139, 150, 154, 193, 195, 198, 204, 212, 215, 280, 280, 296, 297, 297, 298], "ζ = 1/3*": [142, 142, 154, 154, 162, 164, 197, 197, 200, 202, 205, 205, 279, 279, 290, 290, 296, 296], "ζ = 1/2": [108, 112, 133, 141, 161, 164, 183, 186, 202, 209, 222, 223, 281, 282, 294, 295, 297, 297]}, "(0, 0, ζ)": {"ζ = 0": [0, 0, 0, 25, 25, 44, 168, 168, 170, 170, 243, 248, 287, 287, 287, 287, 354, 355], "ζ = 1/8*": [5, 5, 8, 24, 24, 43, 168, 168, 170, 170, 244, 247, 287, 287, 287, 287, 354, 355], "ζ = 1/4*": [9, 9, 16, 23, 23, 40, 168, 168, 169, 169, 244, 247, 287, 287, 287, 287, 354, 355], "ζ = 3/8*": [14, 14, 21, 21, 24, 36, 169, 169, 169, 169, 245, 246, 287, 287, 287, 287, 354, 355], "ζ = 1/2": [18, 18, 18, 18, 31, 31, 169, 169, 169, 169, 246, 246, 287, 287, 287, 287, 355, 355]}}, "density_of_states": {"bin_width_cm-1": 20, "percent_of_modes": [0, 1, 2, 3, 4, 7, 8, 7, 6, 12, 12, 5, 0, 2, 24, 4, 2, 1]}, "mean_frequency_cm-1": 204, "mean_frequency_by_element_cm-1": {"Mo": 233, "Se": 190}, "debye_temperature_of_the_mean_frequency_K": 392, "widest_gap_cm-1": 31, "branch_groups": [{"branches": 12, "range_cm-1": [0, 248], "kinetic_energy_percent": {"Se": 82, "Mo": 18}}, {"branches": 6, "range_cm-1": [279, 355], "kinetic_energy_percent": {"Mo": 64, "Se": 36}}], "zero_point_energy_meV_per_atom": 38.0, "vibrational_free_energy_meV_per_atom": {"50 K": 38, "100 K": 35, "200 K": 20, "298 K": -5, "600 K": -123, "1000 K": -340}, "vibrational_entropy_J_per_K_mol_atoms": {"50 K": 2.1, "100 K": 8.1, "200 K": 20.0, "298 K": 28.7, "600 K": 45.4, "1000 K": 57.9}, "isochoric_heat_capacity_J_per_K_mol_atoms": {"50 K": 4.7, "100 K": 13.1, "200 K": 20.6, "298 K": 22.8, "600 K": 24.4, "1000 K": 24.7}, "isochoric_specific_heat_at_298_K_J_per_g_K": 0.269, "mean_on_site_force_constant_N_per_m": {"Mo": 351, "Se": 189}, "rms_displacement_along_one_axis_at_298_K_Å": {"Mo": 0.067, "Se": 0.075}, "rms_displacement_along_one_axis_at_0_K_Å": {"Mo": 0.032, "Se": 0.037}, "rms_displacement_by_axis_at_298_K_Å": {"Mo": {"c": 0.067, "perpendicular to c": 0.067}, "Se": {"c": 0.071, "perpendicular to c": 0.076}}}, "measured": ["Measured: heat capacity 70.6 J/(mol K) (298.15 K).", "Measured: heat capacity 70.584 J/(mol K) (298.15 K).", "Measured on MoSe2 (2H, P63/mmc): highest zone-centre phonon 353 cm⁻¹ (few layers, film, 2 layers, 300 K, confocal Raman).", "Measured on MoSe2 (monolayer, P63/mmc): highest zone-centre phonon 355.1 cm⁻¹ (monolayer, 4 K, near-resonant Raman).", "Measured: standard entropy 89.07 J/(mol K) (298.15 K, adiabatic calorimetry).", "Measured: standard entropy 89.08 J/(mol K)."], "ground_state": {"method": "r²SCAN+rVV10", "program": "dft", "energy_above_hull_meV_per_atom": 0, "magnetic_order": "none"}, "notes_on_the_results": {"notes": ["The optical frequencies at Γ are without the shift of the longitudinal modes, which takes none above the highest.", "The zone's boundary is listed only where a wave doubles the cell. The softest mode there has 62% of its kinetic energy on Se and 38% on Mo, and moves the atoms mostly perpendicular to c.", "The displacements are rough, since they rest on long waves that slide layers, chains or molecules past one another.", "The remaining notes are on the crystal's structure and ground state.", "At its size, the gap in r²SCAN+rVV10 is typically 20 to 40% too narrow, by our tests, and can be under half the real one."]}, "run_times": {"this_property": ["r²SCAN+rVV10 single point (6 atoms, 768 k-points): 20 s on 4 vCPUs (Intel Xeon).", "r²SCAN+rVV10 single point, 12 runs: from 47 s (6 atoms, 768 k-points) to 2.2 min (12 atoms, 384 k-points) on 16 vCPUs, summing to 18 min.", "r²SCAN DFPT permittivity and Born charges with their ground state (6 atoms, 300 k-points, 400-point k-mesh for the field's response in a reduced basis): 2.1 min on 16 vCPUs (Intel Xeon).", "phonopy, phonon spectrum and thermal properties from given force constants (6 atoms): 2 s on 4 vCPUs (AMD EPYC).", "phonopy, phonon density of states from given force constants (6 atoms): 2 s on 4 vCPUs (AMD EPYC).", "phonopy, phonon dispersion from given force constants (6 atoms): 1 s on 4 vCPUs (AMD EPYC).", "Together these used 5.4 vCPU-hours."]}}